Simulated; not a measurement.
{"title": "Ag dissolved in W₂C", "series": ["Ag in conducting carbides, between the sites", "Ag in conducting carbides, on a metal's site", "Ag in conducting carbides, on a non-metal's site", "Guests in W₂C, between the sites", "Guests in W₂C, on the C site", "Guests in W₂C, on the W site"], "method": "Plane-wave PAW DFT in our DFT code, in a neutral periodic cell of the ideal crystal, of fixed size, at 0 K, with no zero-point energy or spin–orbit coupling. The learned potential PET-OMat-S 1.0 proposed starting structures, and gives none of the values. r²SCAN relaxed them with quicker settings: a 2×2×2 k-mesh, a smearing of 0.2 eV, coarser grids, larger cores for a host's late metals, and plane waves that fade out around 390 eV. r²SCAN's energies are single points at those structures, on a 6×6×6 mesh (interpolated from a coarser one) with that cutoff at 450 eV and a search for lower electronic and magnetic states, and are extrapolated from a smearing of 0.1 eV to none. PBEsol, RPBE and optB86b-vdW gave single points on the coarse mesh, with spin only where r²SCAN has moments and with those structures stretched to each one's own lattice, and take r²SCAN's correction for the mesh.", "definitions": "A solution energy is that of putting one guest atom in the crystal, and is positive where that costs energy. The guest comes from face-centred cubic Ag. A removed host atom goes to a reservoir at either of two limits. Each is where the host meets that pure element (body-centred cubic W; diamond) or, if that comes first, where the other element's vacancies cost nothing. Each method has its own limits, which are named as in r²SCAN. These are outer bounds, which ignore antisites, the host's other compounds and any that the guest would form. A relaxation volume is by how much the defect would swell the crystal at a fixed shape (which the bulk modulus also assumes), from the cell's pressure. The strain energy is roughly what that swelling would take off the solution energy, and hasn't been taken off. A route's highest saddle includes the making of any vacancy, and so is its activation energy in equilibrium, along its easiest direction. Routes and sites that aren't listed aren't compared, and may be lower.", "known_errors": "These solution energies haven't been checked against measurements. Interstitials' barriers in compounds haven't been checked against measurements. In compounds, activation energies were on average 51% off the measured ones, and 9 of 10 were too high. That misses our mark for the values. In tests, a final mesh 1.6 times as dense moved 9 solution energies by 0.03 eV on average (0.9% of their size, and 0.06 eV at most). Cells of twice the size moved 15 solution energies by 0.05 eV on average (1.4% of their size, and 0.19 eV at most). VASP in our DFT code's place moved 9 solution energies by 0.01 eV on average (0.3% of their size, and 0.03 eV at most).", "host": {"name": "W₂C", "structure": "ε-Fe₂N type, a hexagonal metal with half its octahedral holes filled", "space_group": "P-31m (162)", "r²SCAN lattice constants, Å": [5.226, 5.226, 4.745], "r²SCAN bulk modulus, GPa": 352, "supercell": "108 sites, at least 11.48 Å from their images", "formation energy, eV per atom": {"r²SCAN": -0.03, "PBEsol": -0.08, "RPBE": -0.05, "optB86b-vdW": -0.07}, "r²SCAN mean Bader charges, e": {"W": 0.89, "C": -1.78}, "r²SCAN chemical potentials, in eV from the pure elements'": {"W-rich": {"W": 0.0, "C": -0.08}, "C-rich": {"W": -0.04, "C": 0.0}}}, "sites": {"on the W site": {"solution energy, eV": {"against pure W": {"r²SCAN": 2.43, "PBEsol": 2.51, "RPBE": 2.47, "optB86b-vdW": 2.46}, "W-rich": {"r²SCAN": 2.43, "PBEsol": 2.5, "RPBE": 2.44, "optB86b-vdW": 2.44}, "C-rich": {"r²SCAN": 2.39, "PBEsol": 2.39, "RPBE": 2.39, "optB86b-vdW": 2.36}}, "agreement": "r²SCAN, PBEsol, RPBE and optB86b-vdW put its value against pure W from 2.43 to 2.51 eV, a spread of 3% of r²SCAN's value.", "in r²SCAN": {"guest's nearest atoms' distances, Å": {"C": [2.21, 2.27, 2.27], "W": [2.79, 2.81, 2.81]}, "guest's Bader charge, e": 0.06, "guest's Bader volume, Å³": 14.6, "guest's moment, μB": 0.0, "relaxation volume, Å³": 3.4, "those distances in the perfect crystal, Å": {"C": [2.1, 2.12, 2.12]}, "guest's distance from the site, Å": 0.34, "largest move of a host atom, Å": 0.2, "strain energy of the fixed cell, eV": 0.01, "atoms around the guest (x y z from it, Å)": "C -1.01 -1.75 0.91; C -1.01 1.37 -1.50; C 1.69 -0.19 -1.50; W 0.85 1.47 2.21; W -1.84 -0.25 2.10; W 0.71 -1.72 2.10; W 2.55 1.30 -0.28; W -0.15 2.86 -0.28; W 0.77 1.34 -2.63; W 2.57 -1.68 -0.31; W -2.74 1.38 -0.31; W -0.09 -3.26 -0.20; W -2.77 -1.71 -0.20; W 0.86 -1.65 -2.72; W -1.86 -0.08 -2.72; C 1.64 2.83 0.84"}}, "on the C site": {"solution energy, eV": {"against pure C": {"r²SCAN": 6.29, "PBEsol": 6.29, "RPBE": 6.29, "optB86b-vdW": 6.02}, "W-rich": {"r²SCAN": 6.2, "PBEsol": 6.09, "RPBE": 6.19, "optB86b-vdW": 5.86}, "C-rich": {"r²SCAN": 6.29, "PBEsol": 6.29, "RPBE": 6.29, "optB86b-vdW": 6.02}}, "agreement": "r²SCAN, PBEsol, RPBE and optB86b-vdW put its value against pure C from 6.02 to 6.29 eV, a spread of 4% of r²SCAN's value.", "in r²SCAN": {"guest's nearest atoms' distances, Å": {"W": [2.49, 2.49, 2.49, 2.58, 2.58, 2.58], "C": [2.51, 2.99, 2.99, 2.99, 2.99, 2.99, 2.99]}, "guest's Bader charge, e": -0.36, "guest's Bader volume, Å³": 14.5, "guest's moment, μB": 0.0, "relaxation volume, Å³": 12.3, "those distances in the perfect crystal, Å": {"W": [2.1, 2.1, 2.1, 2.1, 2.1, 2.1]}, "guest's distance from the site, Å": 2.17, "largest move of a host atom, Å": 0.49, "strain energy of the fixed cell, eV": 0.12, "atoms around the guest (x y z from it, Å)": "W -2.14 0.00 1.28; W 1.07 1.85 1.28; W 1.07 -1.85 1.28; C 0.00 0.00 -2.51; W -1.01 1.75 -1.60; W -1.01 -1.75 -1.60; W 2.02 0.00 -1.60; C -2.59 1.49 -0.19; C -2.59 -1.49 -0.19; C 0.01 2.99 -0.19; C 0.01 -2.99 -0.19; C 2.58 -1.50 -0.19; C 2.58 1.50 -0.19", "each Wyckoff site's energy over the lowest, with the quicker settings, eV": [["1a", 0.0], ["2d", 1.02]]}}, "added, as an interstitial": {"solution energy, eV": {"r²SCAN": 6.11, "PBEsol": 5.95, "RPBE": 6.16, "optB86b-vdW": 5.79}, "agreement": "r²SCAN, PBEsol, RPBE and optB86b-vdW put it from 5.79 to 6.16 eV, a spread of 6% of r²SCAN's value.", "in r²SCAN": {"form": "The guest lies off the sites, 2.11 Å from the nearest.", "guest's nearest atoms' distances, Å": {"C": [2.3, 2.3], "W": [2.53, 2.53, 2.54, 2.54, 2.54, 2.54]}, "guest's Bader charge, e": -0.18, "guest's Bader volume, Å³": 13.4, "guest's moment, μB": 0.0, "relaxation volume, Å³": 15.5, "atoms around the guest (x y z from it, Å)": "C 0.00 0.00 2.30; C 0.00 0.00 -2.30; W -2.08 0.00 1.44; W 1.04 -1.80 1.44; W 1.04 1.80 1.44; W -1.04 -1.80 -1.44; W 2.08 0.00 -1.44; W -1.04 1.81 -1.44; C 0.00 -2.99 0.00; C -2.59 -1.49 0.00; C 2.59 -1.49 0.00; C -2.59 1.49 0.00; C 2.59 1.49 0.00; C 0.00 2.99 0.00", "strain energy of the fixed cell, eV": 0.2}}}, "compared": {"W-rich": {"lowest of these sites": {"r²SCAN": "W site", "PBEsol": "W site", "RPBE": "W site", "optB86b-vdW": "W site"}, "each route's highest saddle over the guest on its lowest site, eV": {"as an interstitial": {"r²SCAN": 5.24, "PBEsol": 5.02, "RPBE": 5.17, "optB86b-vdW": 4.9}, "by W vacancies": {"r²SCAN": 4.29, "PBEsol": 4.73, "RPBE": 4.23, "optB86b-vdW": 4.47}}, "lowest of these routes": {"r²SCAN": "by W vacancies", "PBEsol": "by W vacancies", "RPBE": "by W vacancies", "optB86b-vdW": "by W vacancies"}}, "C-rich": {"lowest of these sites": {"r²SCAN": "W site", "PBEsol": "W site", "RPBE": "W site", "optB86b-vdW": "W site"}, "each route's highest saddle over the guest on its lowest site, eV": {"as an interstitial": {"r²SCAN": 5.28, "PBEsol": 5.13, "RPBE": 5.22, "optB86b-vdW": 4.97}, "by W vacancies": {"r²SCAN": 4.25, "PBEsol": 4.63, "RPBE": 4.18, "optB86b-vdW": 4.39}}, "lowest of these routes": {"r²SCAN": "by W vacancies", "PBEsol": "by W vacancies", "RPBE": "by W vacancies", "optB86b-vdW": "by W vacancies"}}}, "run_times": ["r²SCAN relaxation of the perfect supercell, in our DFT code (108 atoms): 67 s on 16 vCPUs (AMD EPYC).", "r²SCAN single points at the full cutoff, on the fine mesh with a search for lower electronic states, and on the coarse mesh, in our DFT code, 8 runs (108 to 109 atoms): 302 to 1,004 s each on 32 vCPUs (AMD EPYC, Intel Xeon).", "single points in PBEsol, RPBE, optB86b-vdW, in our DFT code, 4 runs (108 to 109 atoms): 104 to 1,288 s each on 8 vCPUs (AMD EPYC, Intel Xeon).", "relaxations of a reference crystal or molecule in each functional, in our DFT code, 8 runs (1 to 9 atoms): 5 to 50 s each on 8 vCPUs (AMD EPYC, Intel Xeon).", "a search for single sites' forms with the learned potential PET-OMat-S 1.0, which only proposes structures, 2 runs (108 atoms): 51 to 150 s each on 4 vCPUs (AMD EPYC, Intel Xeon).", "r²SCAN relaxations of one site, in our DFT code, 2 runs (108 atoms): 149 to 585 s each on 8 vCPUs (AMD EPYC, Intel Xeon).", "a search for forms and paths with the learned potential PET-OMat-S 1.0, which only proposes structures (109 atoms): 1,387 s on 8 vCPUs (AMD EPYC).", "a stretch of the search for the lowest path, which is many r²SCAN relaxations and elastic bands, in our DFT code, 3 runs (109 atoms): 2,461 to 3,124 s each on 16 vCPUs (AMD EPYC, Intel Xeon).", "single points in HSE06, in our DFT code (109 atoms): 50 s on one H100."]}